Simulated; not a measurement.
{"formula": "Mg3CdTe4", "space_group": "P-43m", "property": "a dopant's or impurity's charge states, levels and formation energy", "of": {"defect": "Bi on Cd's site"}, "series": ["Guests on Cd's site in Mg3CdTe4 (P-43m)", "Bi on Cd's site in different crystals"], "results": {"r²SCAN+rVV10": {"method": {"name": "r²SCAN+rVV10 supercell at one k-point, searched from several starting structures in PBEsol, corrected for its size, and set against HSE06's band edges, with the energies of the states that are stable or nearly so from a larger supercell of 96 atoms", "program": "VASP 6.6.1 for the supercells and the alignment of the band edges, and our DFT code for the host's permittivities, gap in HSE06 and competing phases, with our own scripts for the search, the relaxations and the size correction", "known_error": "As it's run here, against 16 measured levels of s and p elements on a site (12 in Si or Ge), this method was 0.09 eV off on average, or 7% of the gap (34% at worst), where guessing mid-gap is 31% off. That passed our mark. It gave no value for 2 more. The tests of the method as it's run here weren't blind: the calculation, and our rules for which values count, were refined after results on those cases had been seen, though nothing was fitted to them. Formation energies were checked only for 8 interstitial 3d metals in Si, and were 0.43 eV (16%) from measured ones on average, and mostly too low.", "formation_energies": "They are VASP's, all raised by 0.01 eV, which is our DFT code's difference from it on single points at a charge of +1, each with its own elements. That is because VASP's PAW files here are lighter."}, "values": {"host_band_gap_in_HSE06_eV": 2.75, "stable_charges": [1, 0, -1], "transition_levels": [{"charges": "+1/0", "above_valence_band_eV": 1.84, "below_conduction_band_eV": 0.91}, {"charges": "0/-1", "above_valence_band_eV": 2.32, "below_conduction_band_eV": 0.43}], "formation_energy_with_fermi_level_at_valence_band_top_eV": {"+3": 0.34, "+2": -0.27, "+1": -0.35, "0": 1.5, "-1": 3.82, "-2": 6.92, "-3": 10.22}, "formation_energy_with_fermi_level_in_mid_gap_eV": 1.03, "growth_for_these_energies": {"favours_the_defect": "most", "chemical_potentials_from_elements_at_0_K_eV": {"Bi": 0.0, "Cd": -0.59}, "in_equilibrium_with": ["solid Bi₈Te₇ from the Materials Project", "solid Bi₂Te₃ from the Materials Project", "solid CdTe from the Materials Project"]}, "unpaired_electrons": {"+1": 0, "0": 1, "-1": 0}, "capture_of_a_carrier": {"charge_before": 0, "captures": "hole", "zero_phonon_line_eV": 1.84, "relaxation_energy_eV": 0.78, "mean_phonon_energy_meV": 13, "huang_rhys_factor": 59.8, "classical_barrier_to_nonradiative_capture_eV": 0.37, "emission_peak_if_radiative_eV": 1.07, "emission_width_at_300_K_eV": 0.48}}, "bader_charges": {"method": "Bader's partition of r²SCAN+rVV10's density in our DFT code, on VASP's structures and spins, in units of e. They are usually much smaller than formal charges.", "by_the_cell's_charge": {"+1": {"guest": 0.81, "atom_that_it_replaces": 0.62, "nearest_neighbours": [{"element": "Te", "count": 4, "mean_charge": -1.23, "in_the_perfect_crystal": -1.36}]}, "0": {"guest": 0.53, "atom_that_it_replaces": 0.62, "nearest_neighbours": [{"element": "Te", "count": 4, "mean_charge": -1.33, "in_the_perfect_crystal": -1.36}]}, "−1": {"guest": 0.09, "atom_that_it_replaces": 0.62, "nearest_neighbours": [{"element": "Mg", "count": 3, "mean_charge": 1.6, "in_the_perfect_crystal": 1.6}, {"element": "Te", "count": 3, "mean_charge": -1.35, "in_the_perfect_crystal": -1.36}]}}}, "second_code": {"method": "Our DFT code repeated the stable states in r²SCAN+rVV10 as single points on VASP's structures and spins, with its own PAW files and its own energies of the elements. It then searched each for a lower electronic state, with the spin free and the atoms held. The structures, the band edges, any change in a larger supercell and any hydrogen-like estimate are taken from the first calculation, so those aren't checked.", "levels_above_valence_band": {"(+1/0)": {"VASP_eV": 1.84, "dft_eV": 1.84, "difference_as_percent_of_the_gap": 0.0}, "(0/−1)": {"VASP_eV": 2.32, "dft_eV": 2.32, "difference_as_percent_of_the_gap": -0.1}}, "formation_energy_from_the_elements_in_mid_gap": {"VASP_eV": 1.61, "dft_eV": 1.61, "difference_as_percent": 0.3}, "search_by_charge": {"+1": "It found no state more than 0.05 eV lower.", "0": "It found no state more than 0.05 eV lower.", "−1": "It found no state more than 0.05 eV lower."}}, "g0w0": {"method": "Our DFT code ran G₀W₀ from r²SCAN, without spin–orbit coupling, on the host's own cell, with a k-mesh of 3×3×3, and on the defect's closed shells, with the supercell's 48 sites and one k-point. A closed shell's quasiparticle gives the level with the atoms held, and our own code corrects that for the cell's size, taking its charge as a point. VASP's energy of the relaxation that follows is added where an electron leaves, and subtracted where one arrives. A level that takes several electrons at once is the mean of its steps. These levels weren't converged in the cell's size or checked against measurements, and a d or f level can depend strongly on the functional from which G₀W₀ starts.", "host's_gap_eV": 3.29, "levels": {"(+1/0)": {"r²SCAN+rVV10's_level_as_percent_of_HSE06's_gap": 67, "G₀W₀'s_level_above_its_valence_band_eV": 2.18, "as_percent_of_its_gap": 66, "steps": [{"from_charge": 1, "to_charge": 0, "G₀W₀'s_level_with_the_atoms_held_eV": 2.92, "r²SCAN+rVV10's_relaxation_energy_eV": 0.73, "change_in_a_larger_supercell_eV": -0.01}]}, "(0/−1)": {"r²SCAN+rVV10's_level_as_percent_of_HSE06's_gap": 84, "G₀W₀'s_level_above_its_valence_band_eV": 2.58, "as_percent_of_its_gap": 78, "steps": [{"from_charge": -1, "to_charge": 0, "G₀W₀'s_level_with_the_atoms_held_eV": 2.12, "r²SCAN+rVV10's_relaxation_energy_eV": 0.45, "change_in_a_larger_supercell_eV": 0.01}]}}}}, "HSE06": {"method": {"name": "HSE06 supercell at one k-point, with the atoms relaxed from where r²SCAN+rVV10 left them after a search in PBEsol, and corrected for its size, with r²SCAN+rVV10's changes of energy in a larger supercell of 96 atoms", "program": "Our DFT code, after the semilocal runs in VASP 6.6.1, with our own scripts for the search, the relaxations and the size correction", "known_error": "As it's run here, against 18 measured levels of s and p elements on a site (13 in Si or Ge), this method was 0.08 eV off on average, or 9% of the gap (36% at worst), and mostly too high, where guessing mid-gap is 32% off. That passed our mark. The tests of the method as it's run here weren't blind: the calculation, and our rules for which values count, were refined after results on those cases had been seen, though nothing was fitted to them."}, "values": {"host_band_gap_eV": 2.75, "stable_charges": [1, 0, -1], "transition_levels": [{"charges": "+1/0", "above_valence_band_eV": 1.84, "below_conduction_band_eV": 0.91}, {"charges": "0/-1", "above_valence_band_eV": 2.22, "below_conduction_band_eV": 0.53}], "capture_of_a_carrier": {"charge_before": 0, "captures": "hole", "zero_phonon_line_eV": 1.84, "relaxation_energy_eV": 0.85, "mean_phonon_energy_meV": 13, "huang_rhys_factor": 65.8, "classical_barrier_to_nonradiative_capture_eV": 0.29, "emission_peak_if_radiative_eV": 0.99, "emission_width_at_300_K_eV": 0.5}}}, "DD-RSH-CAM": {"method": {"name": "DD-RSH-CAM supercell at one k-point, with the atoms relaxed from where r²SCAN+rVV10 left them after a search in PBEsol, and corrected for its size, with r²SCAN+rVV10's changes of energy in a larger supercell of 96 atoms", "program": "Our DFT code, after the semilocal runs in VASP 6.6.1, with our own scripts for the search, the relaxations and the size correction", "known_error": "As it's run here, against 16 measured levels of s and p elements on a site (13 in Si or Ge), this method was 0.10 eV off on average, or 10% of the gap (42% at worst), and mostly too high, where guessing mid-gap is 31% off. That passed our mark. It gave no value for 2 more. The tests of the method as it's run here weren't blind: the calculation, and our rules for which values count, were refined after results on those cases had been seen, though nothing was fitted to them."}, "values": {"host_band_gap_eV": 3.36, "stable_charges": [2, 1, 0, -1], "transition_levels": [{"charges": "+2/+1", "above_valence_band_eV": 0.18, "below_conduction_band_eV": 3.17}, {"charges": "+1/0", "above_valence_band_eV": 2.14, "below_conduction_band_eV": 1.22}, {"charges": "0/-1", "above_valence_band_eV": 2.54, "below_conduction_band_eV": 0.81}], "capture_of_a_carrier": {"charge_before": 0, "captures": "hole", "zero_phonon_line_eV": 2.14, "relaxation_energy_eV": 0.86, "mean_phonon_energy_meV": 13, "huang_rhys_factor": 64.5, "classical_barrier_to_nonradiative_capture_eV": 0.47, "emission_peak_if_radiative_eV": 1.27, "emission_width_at_300_K_eV": 0.5}}}}, "agreement": "The functionals r²SCAN+rVV10, HSE06 and DD-RSH-CAM agree that this defect can turn positive (a donor level) or negative (an acceptor level), but not on its charges: in r²SCAN+rVV10 and HSE06 it is stable at a charge of +1, 0 and −1; in DD-RSH-CAM at +2, +1, 0 and −1. A level counts here however deep it is, and needn't dope the crystal. Of the levels that can be compared, (0/−1) differs most: r²SCAN+rVV10, HSE06 and DD-RSH-CAM put it 84%, 81% and 76% of the way up their gaps, and differ by 8% of the gap. These results aren't independent: the hybrids start from r²SCAN+rVV10's structures and spins, or from each other's, and try no other charge, and r²SCAN+rVV10 takes HSE06's band edges.", "formation_energy_from_the_elements_in_mid_gap": {"about": "The guest comes from its element at 0 K, and any atom that it replaces returns to its own, so no compound limits their chemical potentials. The Fermi level is in the middle of HSE06's gap, and each method has its own lowest charge there. The elements have r²SCAN's structures and magnetic orders in each method, but for weak moments and moves worth under 0.05 eV, and any change that r²SCAN found in a larger supercell is added in each. Unless it's noted otherwise, the r²SCAN and rev-vdW-DF2 values are VASP's, shifted by our DFT code's difference from it on single points in r²SCAN. The HSE06 value comes from the same code and supercells as its levels, with no dispersion forces. The rev-vdW-DF2 value comes from single points in VASP on r²SCAN's structures and spins, at each charge within 0.5 eV of the lowest in r²SCAN. HSE06's and rev-vdW-DF2's formation energies haven't been checked against measurements.", "r²SCAN+rVV10": {"program": "VASP, shifted towards our DFT code", "charge": 1, "energy_eV": 1.61}, "HSE06": {"program": "our DFT code", "charge": 1, "energy_eV": 1.76, "by_charge_with_fermi_level_at_valence_band_top_eV": {"+1": 0.39, "0": 2.23, "−1": 4.45}}, "rev-vdW-DF2": {"program": "VASP, shifted towards our DFT code", "charge": 1, "energy_eV": 1.41}, "agreement": {"on_the_sign": "they agree", "spread_eV": 0.35, "spread_as_percent_of_the_mean_size": 22}}, "explaining_quantities": {"about": "These are for the first supercell, and the charges that came out stable, except those whose energy is only an estimate. Each functional relaxes from the last one's structure, and stops once it's predicted to gain under 8 meV more (16 in r²SCAN, after its first step), so distances may be a few hundredths of an Å off its own minimum, or still the last one's. One k-point can split bonds that should be equal, by as much as 6% for a soft centre in a narrow gap, and so a splitting of that size doesn't show a real distortion. A guest's move off its site may be false too. Orbitals are Kohn–Sham ones at the supercell's one k-point, which misses the band edges, and count from that functional's own valence-band top with no correction for the cell's charge, so they aren't transition levels. The nearest atoms needn't all be bonded.", "host_band_edges_on_r²SCAN+rVV10's_structure_with_the_mean_potentials_aligned": {"r²SCAN+rVV10": {"valence_band_top_eV": 0.0, "conduction_band_bottom_eV": 2.4}, "HSE06": {"valence_band_top_eV": -0.29, "conduction_band_bottom_eV": 2.46}}, "host_static_permittivity_in_r²SCAN_principal_values": [7.9, 7.9, 7.9], "r²SCAN+rVV10": {"moments_and_shares": "within VASP's atomic spheres", "nearest_atoms_of_the_replaced_atom_Å": {"Te": [2.83, 2.83, 2.83, 2.83]}, "by_charge": {"+1": {"no_atom_moved_in_this_functional": true, "nearest_atoms_Å": {"Te": [3.02, 3.03, 3.03, 3.03]}, "guest_off_its_site_Å": 0.01, "largest_move_of_a_host_atom_Å": 0.2, "the_cell's_moment_μB": 0, "highest_filled_orbital": {"eV": 0.09, "percent_on_the_guest": 12}, "lowest_empty_orbital": {"eV": 2.29, "percent_on_the_guest": 55}}, "0": {"no_atom_moved_in_this_functional": true, "nearest_atoms_Å": {"Te": [3.02, 3.03, 3.04, 3.42]}, "guest_off_its_site_Å": 0.79, "largest_move_of_a_host_atom_Å": 0.38, "the_cell's_moment_μB": 1, "moment_on_the_guest_μB": 0.46, "highest_filled_orbital": {"eV": 1.2, "percent_on_the_guest": 61}, "lowest_empty_orbital": {"eV": 2.15, "percent_on_the_guest": 66}}, "-1": {"nearest_atoms_Å": {"Te": [3.02, 3.03, 3.05], "Mg": [3.55, 3.55, 3.57]}, "guest_off_its_site_Å": 1.12, "largest_move_of_a_host_atom_Å": 0.38, "the_cell's_moment_μB": 0, "highest_filled_orbital": {"eV": 1.62, "percent_on_the_guest": 64}, "lowest_empty_orbital": {"eV": 3.02, "percent_on_the_guest": 38}}}}, "HSE06": {"moments_and_shares": "Hirshfeld's and Voronoi's, in our DFT code", "nearest_atoms_of_the_replaced_atom_Å": {"Te": [2.83, 2.83, 2.83, 2.83]}, "by_charge": {"+1": {"nearest_atoms_Å": {"Te": [3.0, 3.01, 3.01, 3.01]}, "guest_off_its_site_Å": 0.01, "largest_move_of_a_host_atom_Å": 0.18, "the_cell's_moment_μB": 0, "highest_filled_orbital": {"eV": 0.21, "percent_on_the_guest": 9}, "lowest_empty_orbital": {"eV": 2.74, "percent_on_the_guest": 38}}, "0": {"nearest_atoms_Å": {"Te": [2.98, 2.99, 3.01, 3.46]}, "guest_off_its_site_Å": 0.79, "largest_move_of_a_host_atom_Å": 0.34, "the_cell's_moment_μB": 1, "moment_on_the_guest_μB": 0.57, "highest_filled_orbital": {"eV": 1.22, "percent_on_the_guest": 46}, "lowest_empty_orbital": {"eV": 2.49, "percent_on_the_guest": 50}}, "-1": {"nearest_atoms_Å": {"Te": [3.04, 3.04, 3.06, 3.78], "Mg": [3.59, 3.61, 3.62]}, "guest_off_its_site_Å": 1.07, "largest_move_of_a_host_atom_Å": 0.4, "the_cell's_moment_μB": 0, "highest_filled_orbital": {"eV": 1.67, "percent_on_the_guest": 48}, "lowest_empty_orbital": {"eV": 3.45, "percent_on_the_guest": 25}}}}, "DD-RSH-CAM": {"moments_and_shares": "Hirshfeld's and Voronoi's, in our DFT code", "nearest_atoms_of_the_replaced_atom_Å": {"Te": [2.84, 2.84, 2.84, 2.84]}, "by_charge": {"+2": {"nearest_atoms_Å": {"Te": [2.95, 2.95, 2.95, 2.95]}, "guest_off_its_site_Å": 0.01, "largest_move_of_a_host_atom_Å": 0.13, "the_cell's_moment_μB": 1, "moment_on_the_guest_μB": 0.01, "highest_filled_orbital": {"eV": -0.07, "percent_on_the_guest": 9}, "lowest_empty_orbital": {"eV": 1.03, "percent_on_the_guest": 10}}, "+1": {"nearest_atoms_Å": {"Te": [3.0, 3.01, 3.01, 3.01]}, "guest_off_its_site_Å": 0.01, "largest_move_of_a_host_atom_Å": 0.18, "the_cell's_moment_μB": 0, "highest_filled_orbital": {"eV": 0.28, "percent_on_the_guest": 9}, "lowest_empty_orbital": {"eV": 3.28, "percent_on_the_guest": 38}}, "0": {"nearest_atoms_Å": {"Te": [3.0, 3.01, 3.02, 3.45]}, "guest_off_its_site_Å": 0.78, "largest_move_of_a_host_atom_Å": 0.35, "the_cell's_moment_μB": 1, "moment_on_the_guest_μB": 0.58, "highest_filled_orbital": {"eV": 1.27, "percent_on_the_guest": 46}, "lowest_empty_orbital": {"eV": 3.04, "percent_on_the_guest": 49}}, "-1": {"nearest_atoms_Å": {"Te": [3.03, 3.03, 3.04, 3.78], "Mg": [3.6, 3.62, 3.63]}, "guest_off_its_site_Å": 1.05, "largest_move_of_a_host_atom_Å": 0.38, "the_cell's_moment_μB": 0, "highest_filled_orbital": {"eV": 1.76, "percent_on_the_guest": 48}, "lowest_empty_orbital": {"eV": 4.04, "percent_on_the_guest": 26}}}}}, "structure": {"host": {"relaxed_in": "r²SCAN+rVV10", "relaxed_by": "our DFT code", "cell": {"a": 6.458}, "sites": [["Mg", "3c", 0, 0.5, 0.5], ["Cd", "1a", 0, 0, 0], ["Te", "4e", 0.2529, 0.2529, 0.2529]], "starting_structure": "an ordered model of a disordered alloy, made by putting other elements into a structure from the Materials Project or the Crystallography Open Database and relaxing it with the learned potential PET-OMat"}, "defect_in_r²SCAN+rVV10": {"supercell_vectors_Å": [[6.458, -6.458, 6.458], [6.458, -6.458, -6.458], [6.458, 12.917, 0.0]], "the_16_nearest_atoms_from_the_guest_by_charge_Å": {"+1": [["Te", -1.74, -1.76, 1.74], ["Te", 1.73, -1.76, -1.75], ["Te", 1.74, 1.75, 1.75], ["Te", -1.75, 1.75, -1.75], ["Mg", 3.27, 0.03, -3.27], ["Mg", -3.28, 3.27, 0.04], ["Mg", 0.05, 3.29, -3.27], ["Mg", -3.29, -0.05, -3.27], ["Mg", -3.28, 0.02, 3.29], ["Mg", 3.28, -3.28, 0.04], ["Mg", 3.29, 3.28, -0.02], ["Mg", 3.29, -0.03, 3.29], ["Mg", -0.06, -3.3, -3.28], ["Mg", 0.03, -3.3, 3.29], ["Mg", -0.03, 3.3, 3.29], ["Mg", -3.3, -3.3, -0.03]], "0": [["Te", 2.34, -1.34, -1.37], ["Te", -1.33, 2.34, -1.39], ["Te", -1.35, -1.37, 2.36], ["Te", 1.98, 1.97, 1.97], ["Mg", -2.79, 0.45, -2.81], ["Mg", -2.79, -2.81, 0.48], ["Mg", 0.46, -2.81, -2.8], ["Te", -4.34, -1.2, -1.19], ["Te", -1.17, -4.36, -1.17], ["Te", -1.16, -1.18, -4.37], ["Mg", -2.81, 3.75, 0.51], ["Mg", 3.77, -2.81, 0.52], ["Mg", -2.82, 0.51, 3.78], ["Mg", 0.53, -2.85, 3.78], ["Mg", 3.79, 0.52, -2.83], ["Mg", 0.54, 3.79, -2.84]], "-1": [["Te", 2.54, -1.15, -1.17], ["Te", -1.16, 2.55, -1.16], ["Te", -1.15, -1.16, 2.57], ["Mg", -2.48, -2.48, 0.54], ["Mg", -2.48, 0.53, -2.49], ["Mg", 0.53, -2.48, -2.5], ["Te", 2.2, 2.22, 2.23], ["Te", -4.24, -1.0, -1.0], ["Te", -0.98, -4.25, -0.99], ["Te", -0.99, -0.98, -4.28], ["Mg", 3.92, -2.6, 0.74], ["Mg", -2.62, 3.93, 0.75], ["Mg", -2.63, 0.75, 3.94], ["Mg", 0.74, -2.64, 3.94], ["Mg", 3.97, 0.72, -2.62], ["Mg", 0.69, 3.97, -2.63]]}}}, "notes": {"on all the methods": ["Charges from +3 to −3 were calculated, in a supercell of 48 atoms whose images lie 11.2 Å apart. There, at one mean-value k-point, away from Γ, VASP relaxed 63 defect structures with PBEsol, and then, with r²SCAN+rVV10, the best at each charge that the defect held. A relaxation stops, often at its first step in the second functional, once it is predicted to gain under 4 meV more in the first or 8 meV in the second (16 after its first step), and that gain is counted. One that runs out of steps may have up to 50 meV left. The size correction (after Kumagai and Oba) uses a static permittivity of 7.9. Of the structures in PBEsol, 28 began from random distortions, at charges of +2, +1, 0, −1 and −2. Where PBEsol left other forms near the best there, the lowest few were relaxed in r²SCAN+rVV10 too. Last, eleven in PBEsol began from the best structure of a nearby charge. That stage found no clearly lower state that is counted.", "Only the nearest neighbours are listed, so longer bonds may be left out.", "Every value leaves out spin–orbit coupling, which in r²SCAN+rVV10 narrows the host's gap by 0.26 eV (11%).", "The host was relaxed with its symmetry kept. On a coarser k-mesh that both codes took, VASP's gap with the supercell's PAW files differs from our DFT code's in HSE06 by −0.081 eV (−3.0%), and in DD-RSH-CAM by −0.085 eV (−2.5%). The conduction-band bottom is set by our DFT code's gap, so depths below it from VASP's cells would change by as much against VASP's own.", "DD-RSH-CAM's share of exact exchange comes from the electronic permittivity in r²SCAN, and wasn't made self-consistent. Fitted to the screening in the random-phase approximation on r²SCAN's bands, its inverse range is 1.11 Å⁻¹.", "The search can still miss a lower structure. In 91 settled defects of a random sample, twelve further random starting structures at each charge that they held lowered the least energy at some Fermi level by over 0.1 eV in 11, in r²SCAN's first supercell. The median of those falls was 0.4 eV (17% of the gap), and the largest 1.9 eV. Counting unstable charges too, 27 of 424 states fell by over 0.1 eV. This record's values include no such further random structures.", "To scale any error here, 0.1 eV is 3.6% of this crystal's gap in HSE06. The tests and other runs of ours that the methods' notes cite mostly used earlier builds of the programs."], "on r²SCAN+rVV10": ["Aligned by the mean electrostatic potential, HSE06's valence-band top lies 0.29 eV below r²SCAN+rVV10's, and its conduction-band bottom 0.06 eV above r²SCAN+rVV10's, whose gap is 2.40 eV with the supercell's settings. Unless it is said below, a deep level stays put while those edges move, so its depth changes by that edge's shift.", "With r²SCAN+rVV10, VASP also relaxed the states that are stable or nearly so in a larger supercell, of 96 atoms whose images lie 15.8 Å apart, and corrected them likewise. That changed their energies by −0.03 eV at +2, −0.03 eV at +1, −0.04 eV at 0 and −0.03 eV at −1. The results include those changes, while the structures and the relaxation that follows a capture are the first cell's. Any other charge takes the change of the nearest one that was repeated. Counting from the valence-band top, the first cell alone gave (+1/0) at 1.85 eV; (0/−1) at 2.31 eV.", "At a charge of +1, it has 4 Te at 3.03 Å, where Cd had 4 Te at 2.83 Å. At a charge of 0, with one unpaired electron and 76% of the atoms' spin on one Bi, it has 4 Te at 3.02 to 3.42 Å, where Cd had 4 Te at 2.83 Å, and lies 0.8 Å off the site. At a charge of −1, it has 3 Te at 3.02 to 3.05 Å and 3 Mg at 3.56 Å, where Cd had 4 Te at 2.83 Å (of which 1 Te is now 3.84 Å away), and lies 1.1 Å off the site.", "These energies put the crystal 1 meV per atom above its competing phases of other formulas, which is within the functional's error, so it is taken as level with them, which narrows the chemical potentials' range or fixes them.", "At a charge of 0 the defect can capture a hole from the valence-band top, which frees 1.84 eV. The atoms then move, by 12.7 amu^½ Å in mass-weighted distance, and give 0.78 eV to phonons, so the emission peaks at 1.07 eV. Of that relaxation, 0.07 eV is the correction for the cell's size, mostly for the ions' polarisation beyond it. The motion and its forces are only those within the cell. By the forces that set off that motion, the phonons' mean energy is 13 meV, and so the Huang–Rhys factor is 60. That makes the band 0.24 eV wide at half its height in the cold, and 0.48 eV at 300 K. The two states' parabolas cross 0.37 eV up, which is the classical barrier to capture without light. Any error in HSE06's gap passes into these energies. Stiff modes rule the phonons' mean energy, so the Huang–Rhys factor is a lower bound. In our tests of an earlier version of this method in GaN, emission peaks were 0.15 to 0.9 eV too low, or 4 to 26% of its gap.", "Spin–orbit coupling is left out, and could move a level in the 6p shell of Bi by half an eV or more, though hardly one in its 6s shell.", "With the Fermi level less than 0.35 eV above the valence-band top its energy is below zero, so it would form until it had pushed the Fermi level back.", "The size correction reaches 2.0 eV in the first supercell, so the energy at a charge of +3 is less sure. HSE06 often makes so wide a gap too narrow, by a few tenths of an eV or, in the widest, by over 2 eV, so levels may lie further from one edge or both than is given, and one just inside the true gap may be missed. The edges' error also passes into the formation energies of charged states, and of those with a shallow or localised carrier.", "The chemical potentials rest on energies at 0 K in r²SCAN+rVV10, by our DFT code, of the elements, the host and any competing phases, each relaxed within its symmetry and searched for lower magnetic states in small cells. Those phases were picked from lists of known and predicted crystals by earlier calculations and learned potentials' estimates, so one may have been missed. Unmeasured cells that seem to be only the host with a little of the guest weren't counted.", "The potentials depend on a compound of which our lists have no measured structure. If it isn't really so stable, the defect would usually cost less."], "on HSE06": ["Our DFT code then relaxed the perfect cell and seven of the defect's structures in HSE06, on the same lattice but without dispersion forces. The perfect cell's atoms hardly moved. The valence-band top and the gap of 2.75 eV are HSE06's by our DFT code for the crystal's own cell, whose atoms were relaxed likewise, but on a k-mesh and with its symmetry kept. That hardly changed the gap.", "At each structure's end our DFT code searched for a lower electronic state, with the net spin free. The atoms were held in that search, so it can miss a state that is lower only once they have moved. For the states that count it found none more than 0.03 eV lower.", "With r²SCAN+rVV10, VASP also relaxed the states that are stable or nearly so in a larger supercell, of 96 atoms whose images lie 15.8 Å apart, and corrected them likewise. That changed their energies by −0.03 eV at +2, −0.03 eV at +1, −0.04 eV at 0 and −0.03 eV at −1. HSE06 wasn't run in that cell, and its energies at those charges are given the same changes. Any other charge takes the change of the nearest one that was repeated.", "As the Fermi level rises through the gap, the defect's charge goes from +1 to 0, then −1. (+1/0) lies 1.84 eV above the valence-band top and 0.91 eV below the conduction-band bottom. (0/−1) lies 2.22 eV above the valence-band top and 0.53 eV below the conduction-band bottom.", "Counting from the valence-band top, the study from r²SCAN+rVV10's energies, in the same gap, has (+1/0) at 1.84 eV; (0/−1) at 2.32 eV.", "At a charge of +1, it has 4 Te at 3.01 Å, where Cd had 4 Te at 2.83 Å. At a charge of 0, with one unpaired electron and 57% of the atoms' spin on one Bi, it has 4 Te at 2.98 to 3.46 Å, where Cd had 4 Te at 2.83 Å, and lies 0.8 Å off the site. At a charge of −1, it has 3 Te at 3.05 Å and 3 Mg at 3.59 to 3.62 Å, where Cd had 4 Te at 2.83 Å (of which 1 Te is now 3.78 Å away), and lies 1.1 Å off the site.", "The defect's own relaxation in HSE06 gained 0.04 eV at +3, 0.02 eV at +2, 0.01 eV at +1, 0.01 eV at 0, 0.01 eV at −1, 0.02 eV at −2 and 0.01 eV at −3.", "At a charge of 0 the defect can capture a hole from the valence-band top, which frees 1.84 eV. The atoms then move, by 12.4 amu^½ Å in mass-weighted distance, and give 0.85 eV to phonons, so the emission peaks at 0.99 eV. Of that relaxation, 0.07 eV is the correction for the cell's size, mostly for the ions' polarisation beyond it. The motion and its forces are only those within the cell. By the forces that set off that motion, the phonons' mean energy is 13 meV, and so the Huang–Rhys factor is 66. That makes the band 0.25 eV wide at half its height in the cold, and 0.50 eV at 300 K. The two states' parabolas cross 0.29 eV up, which is the classical barrier to capture without light. Any error in HSE06's gap passes into these energies. Stiff modes rule the phonons' mean energy, so the Huang–Rhys factor is a lower bound. This hybrid's light, as it's calculated here, wasn't checked against measurement.", "Spin–orbit coupling is left out, and could move a level in the 6p shell of Bi by half an eV or more, though hardly one in its 6s shell.", "HSE06 often makes so wide a gap too narrow, by a few tenths of an eV or, in the widest, by over 2 eV, so levels may lie further from one edge or both than is given, and one just inside the true gap may be missed."], "on DD-RSH-CAM": ["Our DFT code then relaxed the perfect cell and seven of the defect's structures in DD-RSH-CAM, on the same lattice but without dispersion forces. The perfect cell's atoms moved by up to 0.01 Å, which gained 0.00 eV, and the defect's structures were given the same moves beforehand. The valence-band top and the gap of 3.36 eV are DD-RSH-CAM's by our DFT code for the crystal's own cell, whose atoms were relaxed likewise, but on a k-mesh and with its symmetry kept. That narrowed the gap by 0.01 eV. DD-RSH-CAM's share of exact exchange falls from 100% at short range to 18% at long range, which is the inverse of the crystal's electronic permittivity, and is half way between at 0.4 Å.", "At each structure's end our DFT code searched for a lower electronic state, with the net spin free. The atoms were held in that search, so it can miss a state that is lower only once they have moved. For the states that count it found none more than 0.03 eV lower.", "With r²SCAN+rVV10, VASP also relaxed the states that are stable or nearly so in a larger supercell, of 96 atoms whose images lie 15.8 Å apart, and corrected them likewise. That changed their energies by −0.03 eV at +2, −0.03 eV at +1, −0.04 eV at 0 and −0.03 eV at −1. DD-RSH-CAM wasn't run in that cell, and its energies at those charges are given the same changes. Any other charge takes the change of the nearest one that was repeated.", "As the Fermi level rises through the gap, the defect's charge goes from +2 to +1, then 0, then −1. (+2/+1) lies 0.18 eV above the valence-band top and 3.17 eV below the conduction-band bottom. (+1/0) lies 2.14 eV above the valence-band top and 1.22 eV below the conduction-band bottom. (0/−1) lies 2.54 eV above the valence-band top and 0.81 eV below the conduction-band bottom.", "Counting from the valence-band top, the study from r²SCAN+rVV10's energies, in HSE06's gap of 2.8 eV, has (+1/0) at 1.84 eV; (0/−1) at 2.32 eV. That puts (+1/0) 0.91 eV and (0/−1) 0.43 eV below HSE06's conduction-band bottom.", "At a charge of +2, with one unpaired electron and 77% of the atoms' spin on four Te, it has 4 Te at 2.95 Å, where Cd had 4 Te at 2.84 Å. At a charge of +1, it has 4 Te at 3.01 Å, where Cd had 4 Te at 2.84 Å. At a charge of 0, with one unpaired electron and 58% of the atoms' spin on one Bi, it has 4 Te at 3.00 to 3.45 Å, where Cd had 4 Te at 2.84 Å, and lies 0.8 Å off the site. At a charge of −1, it has 3 Te at 3.03 Å and 3 Mg at 3.60 to 3.63 Å, where Cd had 4 Te at 2.84 Å (of which 1 Te is now 3.78 Å away), and lies 1.0 Å off the site.", "At a charge of −3 it can rearrange, but the best such structure that was found misses being stable by 0.31 eV where it comes nearest: it has 3 Mg at 2.96 to 3.29 Å and 2 Te at 3.08 to 3.17 Å, where Cd had 4 Te at 2.84 Å (of which 2 Te are now 3.85 Å away), and lies 1.5 Å off the site, and one Te atom has moved 1.1 Å away from the defect's site.", "The defect's own relaxation in DD-RSH-CAM gained 0.08 eV at +3, 0.03 eV at +2, 0.01 eV at +1, 0.01 eV at 0, 0.01 eV at −1, 0.01 eV at −2 and 0.01 eV at −3.", "At a charge of 0 the defect can capture a hole from the valence-band top, which frees 2.14 eV. The atoms then move, by 12.2 amu^½ Å in mass-weighted distance, and give 0.86 eV to phonons, so the emission peaks at 1.27 eV. Of that relaxation, 0.08 eV is the correction for the cell's size, mostly for the ions' polarisation beyond it. The motion and its forces are only those within the cell. By the forces that set off that motion, the phonons' mean energy is 13 meV, and so the Huang–Rhys factor is 65. That makes the band 0.25 eV wide at half its height in the cold, and 0.50 eV at 300 K. The two states' parabolas cross 0.47 eV up, which is the classical barrier to capture without light. Any error in DD-RSH-CAM's gap passes into these energies. Stiff modes rule the phonons' mean energy, so the Huang–Rhys factor is a lower bound. This hybrid's light, as it's calculated here, wasn't checked against measurement.", "Spin–orbit coupling is left out, and could move a level in the 6p shell of Bi by half an eV or more, though hardly one in its 6s shell. That near the valence-band top, and at so high a charge, (+2/+1) may not lie in the gap at all, given the error of the correction for the cell's size."]}, "run_times": ["HSE06 single point, with a search for lower states, in our DFT code, 2 runs (48 atoms): 160 to 163 s each on 8 vCPUs (AMD EPYC, Intel Xeon).", "HSE06 relaxation, with a search for lower states, in our DFT code, 8 runs (48 atoms): 78 to 752 s each on 8 vCPUs (AMD EPYC, Intel Xeon).", "HSE06 band edges of the host in our DFT code (8 atoms): 6 s on 16 vCPUs (AMD EPYC).", "HSE06 relaxation of the host's own cell in our DFT code (8 atoms): 12 s on 8 vCPUs (Intel Xeon).", "HSE06 band edges of the host in our DFT code (8 atoms): 13 s on 8 vCPUs (Intel Xeon).", "DD-RSH-CAM single point, with a search for lower states, in our DFT code, 2 runs (48 atoms): 111 to 216 s each on 8 vCPUs (AMD EPYC, Intel Xeon).", "DD-RSH-CAM relaxation, with a search for lower states, in our DFT code, 8 runs (48 atoms): 153 to 2,444 s each on 8 vCPUs (AMD EPYC, Intel Xeon).", "DD-RSH-CAM band edges of the host in our DFT code (8 atoms): 9 s on 16 vCPUs (AMD EPYC).", "DD-RSH-CAM relaxation of the host's own cell in our DFT code (8 atoms): 51 s on 8 vCPUs (Intel Xeon).", "DD-RSH-CAM band edges of the host in our DFT code (8 atoms): 52 s on 8 vCPUs (Intel Xeon).", "HSE06 single point of a reference in our DFT code, 2 runs (2 atoms): 16 to 17 s each on 8 vCPUs (AMD EPYC).", "r²SCAN+rVV10 single point, with a search for lower states, in our DFT code, 4 runs (48 atoms): 82 to 113 s each on 8 vCPUs (Intel Xeon).", "r²SCAN+rVV10 single point of a reference in our DFT code, 2 runs (2 atoms): 4 s each on 8 vCPUs (AMD EPYC).", "G₀W₀ of the host in our DFT code (8 atoms): 9 s on 16 vCPUs (AMD EPYC).", "G₀W₀ of a doped supercell in our DFT code, 2 runs (48 atoms): 169 to 221 s each on 16 vCPUs (AMD EPYC, Intel Xeon)."]}